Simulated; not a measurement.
{"formula": "YZrO3", "space_group": "C2", "property": "band gap under pressure", "method": {"name": "r²SCAN, from cells of slightly less and more volume with the shape and atoms relaxed, at 0 K", "program": "dft", "known_error": "In our tests of r²SCAN on nine mostly stiff crystals without moments, the gap's dE/d ln V was on average 1.0 eV from the measured one and its dE/dP 7 meV per GPa, though a soft crystal's error per GPa can be many times that."}, "caution": "Some of these results are doubtful; see the notes after them.", "structure": {"cell": {"a": 14.656, "b": 10.292, "c": 10.336, "beta": 134.8}, "sites": [["Y", "2a", 0, 0, 0], ["Y", "2a", 0, 0.4982, 0], ["Y", "4c", 0.0213, 0.2134, 0.7583], ["Y", "4c", 0.0207, 0.7142, 0.2826], ["Y", "4c", 0.2316, 0.9823, 0.461], ["Zr", "2b", 0, 0.4646, 0.5], ["Zr", "2b", 0, 0.968, 0.5], ["Zr", "4c", 0.2286, 0.4822, 0.9979], ["Zr", "4c", 0.2363, 0.7163, 0.7608], ["Zr", "4c", 0.2386, 0.215, 0.7173], ["O", "4c", 0.1135, 0.8464, 0.2172], ["O", "4c", 0.1161, 0.3515, 0.0067], ["O", "4c", 0.1187, 0.338, 0.4819], ["O", "4c", 0.1232, 0.1407, 0.2397], ["O", "4c", 0.1254, 0.5916, 0.5353], ["O", "4c", 0.1281, 0.6257, 0.9997], ["O", "4c", 0.1304, 0.086, 0.7255], ["O", "4c", 0.1304, 0.8399, 0.786], ["O", "4c", 0.1444, 0.5833, 0.2758], ["O", "4c", 0.1478, 0.8501, 0.5417], ["O", "4c", 0.1502, 0.0765, 0.0107], ["O", "4c", 0.1603, 0.3518, 0.7804]], "relaxed_in": "r²SCAN", "starting_structure": "a calculated one from the Alexandria database"}, "values": {"gap_slope_with_pressure_meV_per_GPa": -10.2, "gap_slope_with_log_volume_eV": 1.72, "least_direct_gap_slope_with_log_volume_eV": null, "hydrostatic_bulk_modulus_GPa": 169}, "ground_state": {"method": "r²SCAN", "program": "dft", "energy_above_hull_meV_per_atom": 87, "band_gap_eV": 0.69, "magnetic_order": "none"}, "notes_on_the_results": {"notes": ["With 2% less and more volume (steps of 0.02 in ln V), and the shape and atoms relaxed, the pressure changes by +3.53 and −3.22 GPa, which is a bulk modulus of 169 GPa. Each 1% of volume changes a by 0.30%, b by 0.34% and c by 0.34%, and the angles too.", "The r²SCAN gap changes by −38 meV when squeezed and by +31 meV when stretched, so dE/d ln V is 1.72 eV and dE/dP is −10.2 meV per GPa.", "The least direct gap changes by −28 meV when squeezed and by +14 meV when stretched. Those make no single slope. The squeezed side alone gives a dE/d ln V of 1.41 eV and the stretched side 0.71, and neither counts as a result.", "The remaining notes are on the crystal's structure and ground state.", "Learned potentials relaxed some other structures of this formula and put them higher, and DFT didn't calculate them, so one may still be lower.", "At its size, the gap in r²SCAN is typically 20 to 40% too narrow, by our tests, and can be under half the real one."]}, "run_times": {"this_property": ["r²SCAN relaxation in a fixed cell, 7 runs (40 atoms, 72 k-points): from 94 s (5 steps) to 2.3 min (7 steps) on 16 vCPUs (AMD EPYC), summing to 13 min.", "r²SCAN single point with band energies, 3 runs (40 atoms, 45 k-points): from 29 s (bands at 15 k-points) to 30 s (bands at 14 k-points) on 16 vCPUs (AMD EPYC), summing to 89 s.", "Together these used 4.0 vCPU-hours."]}}